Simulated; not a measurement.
{"formula": "Ag2CuGeS4", "space_group": "Pmn2_1", "property": "plasma frequency and Fermi velocity", "method": {"name": "r²SCAN", "program": "The DFT code and BoltzTraP2 26.3.1", "known_error": "In our tests on 28 metals, its plasma frequencies missed the measured ones by 13% in the median and were mostly too high, most of all in the magnets Fe and FeSn, at 1.7 and 2.6 times the measured."}, "notes": ["BoltzTraP2 interpolated the bands from 123 irreducible k-points. The sums over the Fermi surface are at 300 K, without spin–orbit coupling. The plasma frequency is Drude's, unscreened. All electrons are taken to have one mean free path λ, which isn't calculated. Correlations that make electrons heavier are left out."], "values": {"plasma_frequency_eV": 1.88, "rms_fermi_velocity_1e5_m_per_s": 2.08, "resistivity_times_mean_free_path_1e-16_ohm_m2": 30.2, "lowest_plasma_frequency_eV": 1.67, "highest_plasma_frequency_eV": 2.12, "resistivity_times_mean_free_path_along_best_axis_1e-16_ohm_m2": 23.7, "resistivity_times_mean_free_path_along_worst_axis_1e-16_ohm_m2": 38.4}, "structure": {"cell": {"a": 7.336, "b": 6.99, "c": 6.459}, "sites": [["Ag", "4b", 0.2381, 0.1711, 0], ["Cu", "2a", 0, 0.353, 0.4853], ["Ge", "2a", 0, 0.6665, 0.9913], ["S", "2a", 0, 0.3795, 0.8375], ["S", "2a", 0, 0.6474, 0.3384], ["S", "4b", 0.2489, 0.1766, 0.3909]], "relaxed_in": "r²SCAN", "starting_structure": "a calculated one from the Open Quantum Materials Database"}, "ground_state": {"method": "r²SCAN", "program": "dft", "energy_above_hull_meV_per_atom": 30, "magnetic_order": "none"}, "notes_on_the_results": {"notes": ["The plasma frequency is 2.12 eV along a, 1.84 along b and 1.67 along c, with a root mean square of 1.88. On their own k-mesh, these sums have 0.65 states per eV and atom at the Fermi level.", "The resistivity times λ is 23.7 × 10⁻¹⁶ Ω m² along a, 32.1 along b and 38.4 along c, with a harmonic mean of 30.2."]}, "run_times": {"this_property": ["r²SCAN single point with band energies, 3 runs (16 atoms, 128 k-points): from 17 s (bands at 54 k-points) to 62 s (bands at 320 k-points) on 16 vCPUs (AMD EPYC), summing to 1.8 min.", "BoltzTraP2, band interpolation and Boltzmann transport, 2 runs (16 atoms, 6 bands): 2 s (54 irreducible k-points) and 2 s (123 irreducible k-points) on 4 vCPUs (AMD EPYC).", "Together these used 30 vCPU-minutes."]}}